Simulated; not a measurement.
{"formula": "TiMn3Ir2Al2", "space_group": "P-4m2", "property": "Bader charges", "method": {"name": "r²SCAN, with Bader's analysis of the density", "program": "our DFT code", "known_error": "In our tests on over 100 crystals, our DFT code's and VASP's mean charges of an element differed by 0.01 e in the median, and by about 0.3 e at most, in perchlorates, where our DFT code's match a calculation with all the electrons."}, "notes": ["Sites are numbered by element in the order of the structure's list, and are given only where an element's atoms differ by 0.05 e or more.", "A Bader charge is not an oxidation state: in a salt it's usually smaller, and in an alloy it also counts how the atoms share the space.", "Our own script averages the atoms' charges, and gives any maximum of the density on a bond between two like atoms of a non-metal or metalloid to those atoms.", "Electrons between the atoms, as in an electride, count as an atom's unless the density has a maximum there.", "The values leave out spin–orbit coupling.", "The remaining notes are on the crystal's structure and ground state.", "r²SCAN can give a metal moments that are too large, or that the real one lacks, and can choose the wrong order.", "r²SCAN's large moments on Mn made several metals' volumes over 5% too large in our tests."], "values": {"mean_charges_e": {"Ti": 1.41, "Mn": 0.32, "Ir": -2.9, "Al": 1.72}, "charges_of_unlike_sites_e": {"Mn1": 0.6, "Mn2": 0.17, "Al1": 1.83, "Al2": 1.62}, "mean_basin_volumes_Å3": {"Ti": 9.3, "Mn": 12.3, "Ir": 26.6, "Al": 6.7}}, "structure": {"cell": {"a": 4.398, "c": 5.841}, "sites": [["Ti", "1a", 0, 0, 0], ["Mn", "1c", 0.5, 0.5, 0.5], ["Mn", "2g", 0, 0.5, 0.27], ["Ir", "2g", 0, 0.5, 0.7592], ["Al", "1b", 0.5, 0.5, 0], ["Al", "1d", 0, 0, 0.5]], "relaxed_in": "r²SCAN", "starting_structure": "a calculated one from the Open Quantum Materials Database"}, "ground_state": {"method": "r²SCAN", "program": "our DFT code", "energy_above_hull_meV_per_atom": 1, "magnetic_order": "antiferromagnetic"}, "run_times": {"this_property": ["Our DFT code, r²SCAN single point with Bader charges (16 atoms, 384 k-points, spin-polarised): 40 s on 16 vCPUs (AMD EPYC)."]}}